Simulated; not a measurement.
{"formula": "LuCuSeS", "space_group": "P3m1", "property": "refractive index and optical absorption", "method": {"name": "r²SCAN by independent particles, moved to HSE06's gap, without excitons, local fields, phonons or spin–orbit coupling", "program": "dft", "known_error": "In our tests on 54 crystals with direct gaps over 1.2 eV, it missed the refractive index measured below the gap by 3% on average, while Abbe numbers were about a quarter too high, and absorption near the edge was often only half the measured."}, "notes": ["The onsets share the error of HSE06's gap. In our tests on 80 compounds of Cu or Ag, HSE06 missed the measured gap by 0.35 eV on average, and was usually too narrow.", "The remaining notes are on the crystal's structure and ground state.", "r²SCAN puts Cu's and Ag's filled d levels too high, so such a compound's gap is typically 0.6 to 1.1 eV too narrow, and can close."], "caution": "Some of these results are doubtful; see the notes after them.", "values": {"refractive_index_at_long_wavelengths": 2.73, "electronic_permittivity": 7.43, "refractive_index_at_589_nm": 2.99, "refractive_index_at_589_nm_by_polarisation": {"across c": 3.02, "along c": 2.94}, "birefringence_at_long_wavelengths": 0.048, "birefringence_at_589_nm": 0.074, "abbe_number": null, "onset_of_direct_absorption_at_1_per_μm_eV": 2.79, "onset_above_band_gap_eV": 0.53, "onset_of_direct_absorption_at_10_per_μm_eV": 3.13, "direct_absorption_at_589_nm_per_μm": 0, "efficiency_of_an_ideal_solar_cell_0.5_μm_thick_by_direct_absorption_percent": 5.6}, "structure": {"cell": {"a": 3.961, "c": 6.172}, "sites": [["Lu", "1a", 0, 0, 0], ["Cu", "1b", "1/3", "2/3", 0.4179], ["Se", "1c", "2/3", "1/3", 0.2802], ["S", "1b", "1/3", "2/3", 0.7857]], "relaxed_in": "r²SCAN", "starting_structure": "a calculated one, made by putting other elements into a structure from the Materials Project or the Crystallography Open Database and relaxing it with the learned potential PET-OMat"}, "ground_state": {"method": "r²SCAN", "program": "dft", "energy_above_hull_meV_per_atom": 8, "magnetic_order": "none"}, "notes_on_the_results": {"notes": ["Every transition is moved up by 0.73 eV, which makes the least direct gap 2.77 eV, as in HSE06. The band gap in HSE06 is 2.27 eV, and without phonons nothing is absorbed between the two.", "The transition across r²SCAN's least direct gap, at Γ, is allowed: its Kane energy 2|p|²/m is 5.22 eV, as a mean over polarisations (7.8 across c and 0.00 along c). That is summed over the 2 transitions within about 0.03 eV of the lowest.", "Some polarisation reaches 1 per μm at 2.78 eV, and at 3.08 eV all of them do, a spread of 0.30 eV. By axis, it is first reached at 2.78 eV across c and 3.08 eV along c.", "Up to 10 eV, the mean ε₂, smoothed by 0.1 eV, has peaks of 13 at 3.5 eV, 9.4 at 5.4 eV and 7.7 at 7.1 eV.", "The mean index rises by 0.2871 from 656 to 486 nm, for an Abbe number of 6.9, which doesn't count, since with phonons the crystal would absorb some of that light across its indirect gap.", "Sunlight (AM1.5G) offers 9.5 mA/cm² above the band gap of 2.27 eV, of which a film 500 nm thick on a mirror, with no reflection at its front, absorbs 3.1 by direct transitions. With only the radiative loss of a perfect absorber with that gap, a film's efficiency would be 5.6%. With so indirect a gap a real film also absorbs with a phonon's help, as silicon does, and could be far more efficient."]}, "run_times": {"this_property": ["HSE06 single point with band energies (4 atoms, 144 k-points, bands at 2 k-points): 28 s on 16 vCPUs (Intel Xeon).", "r²SCAN single point with independent-particle optics (4 atoms, 240 k-points, 55 bands, k·p interpolation between the k-points): 51 s on 4 vCPUs (Intel Xeon).", "r²SCAN single point with independent-particle optics (4 atoms, 240 k-points, 1 k-point for the optics, 13 empty bands): 26 s on 4 vCPUs (Intel Xeon).", "Together these used 13 vCPU-minutes."]}}